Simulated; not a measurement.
{"formula": "Hg3AsS4Cl", "space_group": "P6_3mc", "property": "relaxed structure and formation energy", "method": {"name": "r²SCAN", "program": "dft", "known_error": "On layered and molecular crystals in our tests, it missed measured formation enthalpies by 0.09 eV per atom on average, and without dispersion forces made volumes 4% too large. Its competing phases and elements may have used one too. Put on one zero, their energies agreed within 0.13 meV per atom in nine of ten, but about one magnetic run in fifty ended in another state."}, "notes": ["A learned potential took the relaxation's first steps, and DFT finished it. No distortion of lower symmetry was looked for, except any that an order of spins or orbitals brings, so the crystal may be unstable against one.", "The values with spin–orbit coupling rest on a further run, with no atom moved. All the others leave it out.", "The hull is built from a list of measured and predicted phases of these elements, in the same method. Most of those were relaxed by a learned potential and then loosely by DFT, which in a few left the potential's cell as it was.", "A label such as S1 counts that element's sites, in the structure's order.", "Our list of phases has no other structure of this formula, so none was compared.", "The relaxed crystal is itself among the listed phases, one from the Materials Project.", "The gap in r²SCAN is typically 20 to 30% too narrow, by our tests."], "caution": "Some of these results are doubtful; see the notes after them.", "structure": {"cell": {"a": 7.511, "c": 9.263}, "sites": [["Hg", "6c", 0.4967, 0.5033, 0], ["As", "2a", 0, 0, 0.0166], ["S", "2b", "1/3", "2/3", 0.1349], ["S", "6c", 0.1487, 0.8513, 0.3853], ["Cl", "2b", "1/3", "2/3", 0.7115]], "relaxed_in": "r²SCAN", "before_relaxation": {"source": "a measured one from the Crystallography Open Database", "space_group": "P6_3mc", "cell": {"a": 7.431, "c": 9.003}, "sites": [["Hg", "6c", 0.4959, 0.5041, 0], ["As", "2a", 0, 0, 0.0227], ["S", "2b", "1/3", "2/3", 0.1387], ["S", "6c", 0.1486, 0.8514, 0.3859], ["Cl", "2b", "1/3", "2/3", 0.7193]]}}, "values": {"formation_energy_eV_per_atom": -0.327, "energy_above_hull_meV_per_atom": 11, "cohesive_energy_eV_per_atom": 2.26, "band_gap_eV": 1.75, "gap_is_direct": false, "least_direct_gap_eV": 2.13, "density_g_per_cm3": 6.17, "volume_Å3_per_atom": 25.14, "magnetic_order": "none", "formation_energy_with_spin_orbit_eV_per_atom": -0.334, "band_gap_with_spin_orbit_eV": 1.76, "least_direct_gap_with_spin_orbit_eV": 2.11, "dimensions_of_bonding": 2, "is_polar": true, "nearest_neighbours_Å": {"As–S": 2.28, "Hg–S": 2.47, "Hg–Cl": 2.95}, "neighbours": {"Hg": "3 S (1 at 2.47 and 2 at 2.54 Å) and 2 Cl at 2.95 and 3.41 Å", "As": "3 S at 2.28 Å [AsS₃ trigonal pyramid]", "S1": "3 Hg at 2.47 Å", "S2": "1 As at 2.28 Å and 2 Hg at 2.54 Å", "Cl": "6 Hg (3 at 2.95 and 3 at 3.41 Å)"}, "shortest_distances_of_other_pairs_Å": {"Hg–Hg": 3.68, "Hg–As": 3.76}, "lowest_mixture_of_other_formulas": [{"formula": "Hg3S2Cl2", "space_group": "I2_13", "share_of_atoms": 0.389, "formation_energy_eV_per_atom": -0.542, "structure_is_from": "the Materials Project"}, {"formula": "HgS", "space_group": "P3_221", "share_of_atoms": 0.333, "formation_energy_eV_per_atom": -0.24, "structure_is_from": "the Materials Project"}, {"formula": "As2S3", "space_group": "P2_1/c", "share_of_atoms": 0.278, "formation_energy_eV_per_atom": -0.168, "structure_is_from": "the Materials Project"}], "energy_above_that_mixture_meV_per_atom": 11}, "measured": ["Measured at an unlisted temperature: a = 7.431 Å and c = 9.003 Å (Inorganic Chemistry, 2000; COD 4321633). The relaxed volume is 5.1% larger. In the measured cell, the relaxed fractional coordinates put every atom within 0.06 Å of its measured place.", "The measured optical gap is 2.41 eV, taken as an indirect gap, at room temperature, from a Tauc plot of absorption, on a single crystal, taken here to be of the form with space group P6_3mc (Xu et al., Inorganic Chemistry Frontiers, 2024)."], "notes_on_the_results": {"notes": ["Its volume ends 5% larger than in the measured structure from which it began, which is beyond the usual error.", "Through its 3 S and 2 Cl, Hg shares edges with 4 Hg, and corners with 6 Hg (Hg–Cl–Hg 93 to 139°) and 2 As. Through its 3 S, As shares corners with 6 Hg.", "The strongest bonds, judged by their lengths, form layers, and the shortest contact between those is S–S at 3.34 Å.", "The formation energy is relative to solid Hg, black As (not its usual form), orthorhombic S₈ and Cl₂ molecules.", "No moments survive from a start with parallel spins.", "The band gap is indirect, from K to a point near k = (0, 0, 0.2). The least direct gap lies at a point near k = (0.03, 0.03, 0). Here k is in the reciprocal axes of the conventional cell."]}, "run_times": {"relaxation_and_ground_state": ["The learned potential PET-MAD, first guess at the structure, which DFT may not use (18 atoms): 10 s on 4 vCPUs (AMD EPYC).", "r²SCAN single point, 2 runs (18 atoms, 3×3×3 k-mesh): 17 s and 18 s (spin-polarised) on 4 vCPUs (AMD EPYC).", "r²SCAN relaxation (18 atoms, 3×3×3 k-mesh, 6 steps): 17 s on 4 vCPUs (AMD EPYC).", "r²SCAN relaxation (18 atoms, 100 k-points, 2 steps): 10 s on 16 vCPUs (AMD EPYC).", "r²SCAN single point with band energies (18 atoms, 3×3×3 k-mesh, bands at 35 k-points): 12 s on 16 vCPUs (AMD EPYC).", "r²SCAN single point with band energies, 2 runs (18 atoms, 3×3×3 k-mesh): 17 s (bands at 14 k-points) and 20 s (bands at 12 k-points) on 4 vCPUs (AMD EPYC).", "r²SCAN+SOC single point with band energies (18 atoms, 3×3×3 k-mesh, bands at 11 k-points): 31 s on 16 vCPUs (AMD EPYC).", "Together these used 21 vCPU-minutes."]}}